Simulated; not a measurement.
{"reaction": "Hf(MeCp)(OtBu)3 → Hf(MeCp)(OtBu)2 + OtBu", "what": "Loss of OtBu from tris(tert-butoxo)(methylcyclopentadienyl)hafnium as a radical, in the gas", "ligands": {"MeCp": "methylcyclopentadienyl", "OtBu": "tert-butoxo"}, "about": "Each species is calculated as one uncharged molecule in vacuum, in its lowest form found, whatever its form in a real solid, liquid or vapour. Molecules are chosen to fill series, and some have never been made.", "series": ["Loss of OtBu from M(MeCp)(OtBu)3 as a radical, in the gas", "Loss of X from Hf(MeCp)X3 as a radical, in the gas", "Loss of OtBu from Hf(OtBu)3Z as a radical, in the gas"], "method": {"program": "The DFT code, in Gaussian basis sets, with all electrons and scalar relativity (X2C).", "structures": "Shapes, conformers and spins were searched with the learned potential OrbMol-v2. The lowest few of each spin were then relaxed in PBE0-D3(BJ), which also gave the harmonic vibrations. That used x2c-TZVPPall on C and H, and the energies' basis on other atoms.", "energies": "Single points on those structures, each with a search for lower electronic states, in x2c-TZVPPall (quadruple zeta from K on) with added diffuse functions, and with no counterpoise correction. Open shells are unrestricted, and so is a singlet where that lowers it. Each species has the spin that is lowest in ωB97M-V, which is the main method. ωB97M(2) is a double hybrid. Its second-order term can fail badly for a partly filled d shell, above all in the first row.", "thermal_terms": "An ideal gas at 1 bar, of rigid rotors with PBE0-D3(BJ)'s unscaled harmonic vibrations. The entropy of modes under about 100 cm⁻¹ is damped by Grimme's formula. Only one conformer counts, so entropies and free energies of floppy molecules are rough. All the methods share these terms, and the spin–orbit shift.", "charges_and_bond_orders": "Intrinsic charges and spin populations come from the DFT code's own form of intrinsic atomic orbitals, and bond orders are Wiberg–Mayer indices in similar orbitals.", "spin_orbit_coupling": "Its shift is that of self-consistent two-component PBE0, in a triple-zeta basis with spin–orbit core potentials on heavy atoms. A light degenerate radical has its first-order lowering instead, and a free F, Cl or Br atom has its hydride's shift plus that lowering (an atom's from the DFT code's built-in PBE atom)."}, "check_against_measurements": "This reaction counts as unchecked, as the check had too few cases like it. On 30 measured transition metals' bond enthalpies (nearly all to F, Cl or methyl, and none of them to Zr or Hf), ωB97M-V is off by a mean of 18 kJ/mol (4.8%), and passes the marks that were set beforehand.", "check_of_the_search": "Of 139 random reactions that were searched again, with 2.5 times the effort and other random starts, 0 of 263 species and 2 of 32 saddles came out over 4 kJ/mol lower. The largest fall in a barrier was 41 kJ/mol (13%). The reaction enthalpies moved by a mean of 0.1 kJ/mol (0.04%). That leaves out 1 whose repeat hadn't ended.", "products_less_reactants": {"enthalpy_at_298_K_kJ_per_mol": {"ωB97M-V": 482.8, "PBE0-D3(BJ)": 459.5, "r²SCAN-D4": 456.3, "ωB97M(2)": 484.8}, "agreement": "The 4 values agree on its sign. They span 29 kJ/mol, or 6% of ωB97M-V's.", "its_parts_kJ_per_mol": {"ωB97M-V electronic energy": 491.9, "spin–orbit shift": -0.8, "PBE0-D3(BJ) zero-point energy": -8.5, "heating to 298 K": 0.2}, "PBE0-D3(BJ)_entropy_at_298_K_J_per_mol_K": 202, "ωB97M-V_Gibbs_energy_at_1_bar_kJ_per_mol": {"298 K": 423, "500 K": 379, "700 K": 335}, "D3(BJ)_dispersion's_part_of_PBE0's_value_kJ_per_mol": 28.8}, "the_broken_bond_in_PBE0-D3(BJ)": {"ligand": "OtBu", "distances_Å": {"Hf–O": 1.934}, "bond_order": 0.95, "relaxed_force_constant_N_per_m": 302, "ligand's_intrinsic_charge_e": -0.38, "ligand's_Bader_charge_e": -0.67, "electronic_energy_to_part_the_unrelaxed_fragments_kJ_per_mol": 507, "their_relaxation_afterwards_kJ_per_mol": {"the rest": -34, "the ligand": -5}}, "ceilings_on_the_rate": {"method": "A rough ceiling, as no path was searched: the equilibrium constant, times the rate at which the two products would rejoin if every collision of hard spheres 5 Å across did so, and at most kT/h. A barrier to rejoining, a change of spin or the need to line up makes the real rate lower, perhaps by powers of ten. It's the forward rate alone, in the high-pressure limit, so a small molecule at a reactor's pressure can be far slower, and a surface far faster. The rates aren't checked against measurements, and an error of 10 kJ/mol changes one 8-fold at 300 °C. The methods share their entropies, whose error can be tenfold too, and isn't in the spread.", "200 °C": {"log10_of_the_rate_per_s": {"ωB97M-V": -32.8, "PBE0-D3(BJ)": -30.2, "r²SCAN-D4": -29.9, "ωB97M(2)": -33.0}, "spread_across_methods_in_powers_of_ten": 3.1, "in_ωB97M-V": {"set_by": "the products' parting", "ΔH_kJ_per_mol": 481, "log10_of_the_prefactor_of_exp(−ΔH/RT)_per_s": 20.3}}, "300 °C": {"log10_of_the_rate_per_s": {"ωB97M-V": -23.4, "PBE0-D3(BJ)": -21.3, "r²SCAN-D4": -21.0, "ωB97M(2)": -23.6}, "spread_across_methods_in_powers_of_ten": 2.6, "in_ωB97M-V": {"set_by": "the products' parting", "ΔH_kJ_per_mol": 480, "log10_of_the_prefactor_of_exp(−ΔH/RT)_per_s": 20.3}}, "400 °C": {"log10_of_the_rate_per_s": {"ωB97M-V": -16.9, "PBE0-D3(BJ)": -15.0, "r²SCAN-D4": -14.8, "ωB97M(2)": -17.0}, "spread_across_methods_in_powers_of_ten": 2.2, "in_ωB97M-V": {"set_by": "the products' parting", "ΔH_kJ_per_mol": 478, "log10_of_the_prefactor_of_exp(−ΔH/RT)_per_s": 20.3}}}, "species": [{"species": "Hf(MeCp)(OtBu)3", "name": "tris(tert-butoxo)(methylcyclopentadienyl)hafnium", "formula": "C18H34HfO3", "spin": "singlet", "starts_relaxed": {"by the learned potential": 48, "by DFT, until clearly higher": 2}, "in_PBE0-D3(BJ)": {"bonds_to_the_centre": [{"ligand": "MeCp", "count": 1, "binds": "by 5 of its 5 possible donor atoms", "distances_Å": {"Hf–C": [2.524, 2.529, 2.529, 2.532, 2.556]}, "sum_of_those_bonds'_orders": 1.0, "ligand's_intrinsic_charge_e": -0.4}, {"ligand": "OtBu", "count": 2, "distances_Å": {"Hf–O": 1.917}, "bond_order": 1.0, "relaxed_force_constant_N_per_m": 384, "ligand's_intrinsic_charge_e": -0.35}, {"ligand": "OtBu", "count": 1, "distances_Å": {"Hf–O": 1.934}, "bond_order": 0.95, "relaxed_force_constant_N_per_m": 302, "ligand's_intrinsic_charge_e": -0.38}], "angles_degrees": {"MeCp–Hf–O": [112, 115, 116], "O–Hf–O": [104, 105]}, "centre's_charge_e": {"intrinsic": 1.47, "Bader": 2.56}, "dipole_moment_D": 0.48, "highest_filled_level_eV": -6.48, "orbital_gap_eV": 6.2, "zero_point_energy_kJ_per_mol": 1280.2, "entropy_at_298_K_J_per_mol_K": 784, "strongest_harmonic_infrared_bands_[cm⁻¹,km/mol]": [[1054, 249], [1074, 389], [1230, 697], [1265, 289], [3132, 463]], "atoms_Å": "Hf 0.000 0.000 0.000; C 0.306 0.816 -2.374; C 0.852 -0.485 -2.360; C 2.278 -0.849 -2.593; C -0.211 -1.379 -2.103; C -1.412 -0.636 -2.000; C -1.092 0.722 -2.167; H 0.865 1.729 -2.523; H 2.451 -1.070 -3.649; H 2.943 -0.035 -2.306; H 2.562 -1.727 -2.013; H -0.120 -2.452 -2.008; H -2.392 -1.039 -1.798; H -1.783 1.549 -2.119; C -2.012 -3.342 0.825; C -1.911 -2.095 1.696; C -1.344 -2.450 3.064; C -3.277 -1.435 1.841; O -1.042 -1.185 1.088; H -2.403 -3.085 -0.161; H -1.025 -3.790 0.698; H -2.674 -4.084 1.274; H -0.355 -2.900 2.953; H -1.990 -3.156 3.589; H -1.244 -1.550 3.672; H -3.190 -0.526 2.439; H -3.991 -2.104 2.326; H -3.670 -1.163 0.860; C 3.887 -1.320 1.181; C 2.916 -0.165 1.382; C 2.395 -0.152 2.814; C 3.590 1.161 1.052; O 1.836 -0.343 0.504; H 3.387 -2.268 1.388; H 4.750 -1.230 1.844; H 4.243 -1.337 0.149; H 1.877 -1.087 3.033; H 1.688 0.670 2.948; H 3.209 -0.028 3.531; H 3.947 1.154 0.020; H 2.875 1.979 1.164; H 4.440 1.349 1.711; C -0.177 3.419 2.379; C -0.766 3.041 1.026; C -2.288 3.086 1.080; C -0.241 3.972 -0.059; O -0.369 1.732 0.731; H -0.464 4.433 2.664; H 0.913 3.365 2.343; H -0.530 2.728 3.146; H -2.645 4.088 1.325; H -2.655 2.390 1.836; H -2.708 2.796 0.115; H 0.847 3.906 -0.115; H -0.652 3.692 -1.031; H -0.515 5.009 0.144"}}, {"species": "Hf(MeCp)(OtBu)2", "name": "bis(tert-butoxo)(methylcyclopentadienyl)hafnium", "formula": "C14H25HfO2", "spin": "doublet", "⟨S²⟩_in_ωB97M-V": 0.752, "starts_relaxed": {"by the learned potential": 40, "by DFT, until clearly higher": 2}, "in_PBE0-D3(BJ)": {"bonds_to_the_centre": [{"ligand": "MeCp", "count": 1, "binds": "by 5 of its 5 possible donor atoms", "distances_Å": {"Hf–C": [2.474, 2.482, 2.497, 2.525, 2.526]}, "sum_of_those_bonds'_orders": 1.14, "ligand's_intrinsic_charge_e": -0.42}, {"ligand": "OtBu", "count": 2, "distances_Å": {"Hf–O": 1.909}, "bond_order": 1.05, "relaxed_force_constant_N_per_m": 403, "ligand's_intrinsic_charge_e": -0.33}], "angles_degrees": {"MeCp–Hf–O": [123, 125], "O–Hf–O": [112]}, "centre's_charge_e": {"intrinsic": 1.07, "Bader": 1.99}, "centre's_intrinsic_spin_population": 0.99, "dipole_moment_D": 0.25, "highest_filled_level_eV": -4.02, "orbital_gap_eV": 3.06, "zero_point_energy_kJ_per_mol": 950.5, "entropy_at_298_K_J_per_mol_K": 664, "strongest_harmonic_infrared_bands_[cm⁻¹,km/mol]": [[1073, 391], [1091, 130], [1230, 412], [1252, 227], [3134, 215]], "atoms_Å": "Hf 0.000 0.000 0.000; C 1.212 2.046 0.712; C 2.024 1.436 -0.273; C 2.369 1.998 -1.612; C 2.454 0.190 0.250; C 1.969 0.077 1.579; C 1.202 1.214 1.861; H 0.732 3.009 0.624; H 3.278 2.604 -1.556; H 2.544 1.207 -2.342; H 1.571 2.636 -1.995; H 3.105 -0.511 -0.249; H 2.122 -0.766 2.236; H 0.660 1.407 2.774; C -2.357 -0.744 -3.117; C -1.189 0.232 -3.076; C -1.672 1.654 -3.324; C -0.132 -0.158 -4.101; O -0.611 0.178 -1.800; H -2.006 -1.757 -2.913; H -3.095 -0.477 -2.358; H -2.844 -0.735 -4.094; H -2.405 1.938 -2.567; H -2.135 1.745 -4.308; H -0.834 2.351 -3.270; H 0.708 0.539 -4.059; H -0.543 -0.144 -5.112; H 0.242 -1.161 -3.891; C -1.611 -1.332 3.363; C -1.862 -1.888 1.968; C -1.394 -3.334 1.878; C -3.338 -1.781 1.607; O -1.129 -1.129 1.045; H -0.548 -1.388 3.605; H -2.167 -1.893 4.116; H -1.921 -0.286 3.411; H -0.330 -3.399 2.111; H -1.548 -3.715 0.867; H -1.943 -3.968 2.577; H -3.502 -2.152 0.594; H -3.659 -0.739 1.647; H -3.954 -2.362 2.295"}}, {"species": "OtBu", "name": "tert-butoxyl radical", "formula": "C4H9O", "smiles": "CC(C)(C)[O]", "spin": "doublet", "⟨S²⟩_in_ωB97M-V": 0.754}], "run_times": ["search over shapes, conformers and spins, with the learned potential OrbMol-v2, 3 runs (14 to 56 atoms): 17 to 992 s each on 4 vCPUs (AMD EPYC, Intel Xeon).", "PBE0-D3(BJ) relaxations and vibrations, in the DFT code (56 atoms): 1,210 s on 32 vCPUs (AMD EPYC).", "single points in four functionals, with PBE0's charges and bond orders, in the DFT code (56 atoms): 465 s on 32 vCPUs (AMD EPYC).", "PBE0-D3(BJ) relaxations and vibrations, in the DFT code (42 atoms): 6,130 s on 16 vCPUs (AMD EPYC).", "single points in four functionals, with PBE0's charges and bond orders, in the DFT code (42 atoms): 636 s on 16 vCPUs (AMD EPYC).", "PBE0-D3(BJ) relaxations and vibrations, in the DFT code (14 atoms): 50 s on 4 vCPUs (AMD EPYC).", "single points in four functionals, with PBE0's charges and bond orders, in the DFT code (14 atoms): 85 s on 4 vCPUs (AMD EPYC).", "PBE0 single points without and with spin–orbit coupling, in the DFT code, 2 runs (42 to 56 atoms): 67 to 348 s each on 16 vCPUs (AMD EPYC).", "PBE0 single points without and with spin–orbit coupling, in the DFT code (14 atoms): 50 s on 4 vCPUs (AMD EPYC).", "PBE0-D3(BJ) single points of the two unrelaxed fragments, in the DFT code (42 atoms): 49 s on 16 vCPUs (AMD EPYC)."]}